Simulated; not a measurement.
{"case": "Bi in place of As at the interface of In₀.₅Al₀.₅As on In₀.₅Ga₀.₅As(001)", "method": "The results below are calculated by density functional theory, and not measured. Each follows the name of its functional. The learned potential PET-MAD relaxed 72 starting structures. From its lowest and displacements of the best, r²SCAN in our DFT code (PAW, 500 eV, Gaussian smearing of 0.1 eV) relaxed 18 to 0.02 eV/Å on a shifted 3×3 k-mesh, and gave the listed sites' values on 7×7. The cell keeps the clean superlattice's size. HSE06, also in our DFT code, ran on the whole cell at r²SCAN's structures. Its value is its difference from r²SCAN on 2×2, added to r²SCAN's. Taking that on 2×2 with another shift instead moves the energies and shifts that are given by up to 0.01 eV. Band edges are the bulk crystal's in the same functional, placed in the cell by the potential at its atoms. For the lower density, only each region's lowest site, and any undistorted rival of a distorted one, were relaxed again by r²SCAN in a wider cell, with spin where they had it and values on 4×4. The meshes leave a change of under about 0.03 eV between the densities unresolved. A site has spin only where a moment is given. Nothing has spin–orbit coupling.", "check_against_measurements": "Eight partition energies, of B, P and As between Si or Ge and SiGe and of Be and Zn at junctions on GaAs and InP, were compared with values worked out from measured concentrations, after scaling to the measured alloy where that differed. r²SCAN had the preferred side right in all eight and missed them by 0.05 eV (root mean square), and HSE06 by 0.07 eV, against 0.12 eV for guessing no preference. Arsenic was tested only against Ge, and the values on Si are means over two ordered alloys, of which that with 25% Ge gave P no preference. No measurement tested the segregation energies to the interface itself, the shifts, the offsets, any interstitial, any other dopant or host, or any other sort of junction.", "numerical_checks": "In 13 cases at such junctions, r²SCAN single points in VASP came within 0.02 eV of our DFT code's for one segregation energy each and any shift, and a finer k-mesh moved those by up to 0.02 eV. A longer search found no lower site for that energy. In eight more, with Li, Na, Cu, Br, Tl, Pb, Sc and Cd, r²SCAN in VASP came within 0.03 eV.", "limits": "This is one ordered interface at 0 K, with one dopant atom in each cell. It has no steps, dislocations, vacancies, clusters or second phases, which can dominate a real sample, and nothing tests whether so much of the dopant would dissolve.", "interface": "Calculated figures here are r²SCAN's, unless another method is named. The cell is a coherent (001) superlattice of 29 Å of In₀.₅Ga₀.₅As and 29 Å of In₀.₅Al₀.₅As, in the zinc-blende structure, at r²SCAN's lattice constant of In₀.₅Ga₀.₅As (a = 5.890 Å). The In₀.₅Al₀.₅As is stretched by 0.1% in the plane. The In₀.₅Ga₀.₅As is an ordered stand-in for the random alloy, in which every As has two In and two Ga neighbours. Its cations have the CuAu order, along an axis in the interface's plane. The In₀.₅Al₀.₅As is an ordered stand-in for the random alloy, in which every As has two In and two Al neighbours. Its cations have the CuAu order, along an axis in the interface's plane. The two crystals share a plane of As at each interface, which is counted with the crystal below it. The atoms and the period were relaxed in r²SCAN from the ideal lattice's sites. No intermixed or stepped interface was tried, and there are no dislocations.", "definitions": "The segregation energy is that of the cell with Bi on the lowest site found at the interface, less that with it on the lowest found in one side's interior, both in place of As. It is negative where the dopant prefers the interface, which reaches from about 3.7 Å under the boundary to 3.7 Å over it. The boundary is the height at which In₀.₅Ga₀.₅As, below, meets In₀.₅Al₀.₅As. The energies in sites count from that lowest site at the interface. Every cell is neutral and has one dopant, so in an interior too the dopants form a sheet. Its carriers can pass to the other side, 1 to 2 nm away, so that reference isn't a bulk crystal's at a set Fermi level. The shift is the rise that the dopant gives to the bands of In₀.₅Al₀.₅As against those of In₀.₅Ga₀.₅As, from the electrostatic potential at each side's deep atoms, followed along its slope to the boundary. Only one of the cell's two interfaces is doped. An offset is the edge of In₀.₅Al₀.₅As less that of In₀.₅Ga₀.₅As. It wasn't tried in place of In, Ga or Al or as an interstitial, where it may lie lower.", "dopant_density_in_1e14_per_cm2": 1.44, "segregation_energy_eV": {"from the interior of In₀.₅Ga₀.₅As": {"r2SCAN": 0.01, "HSE06": 0.0}, "from the interior of In₀.₅Al₀.₅As": {"r2SCAN": -0.18, "HSE06": -0.16}}, "band_offset_shift_eV": {"r2SCAN": 0.0, "HSE06": 0.0}, "lowest_site_at_the_interface": {"relaxed_in": "r2SCAN", "place": "the third atomic layer of In₀.₅Ga₀.₅As", "sort": "in place of As", "height_over_the_boundary_A": -2.9, "neighbours": "2 Ga at 2.67 Å and 2 In at 2.79 Å", "replaces_atom": 69}, "partition_energy_eV": {"inside In₀.₅Al₀.₅As less inside In₀.₅Ga₀.₅As": {"r2SCAN": 0.19, "HSE06": 0.16}}, "band_offsets_eV": {"r2SCAN": {"clean": {"valence": -0.21, "conduction": 0.67}, "doped": {"valence": -0.21, "conduction": 0.67}}, "HSE06": {"clean": {"valence": -0.21, "conduction": 0.61}, "doped": {"valence": -0.21, "conduction": 0.61}}}, "at_a_lower_density_in_r2SCAN": {"dopant_density_in_1e14_per_cm2": 0.72, "segregation_energy_eV": {"from the interior of In₀.₅Ga₀.₅As": 0.0, "from the interior of In₀.₅Al₀.₅As": -0.19}, "band_offset_shift_eV": 0.0, "neighbours_at_the_interface": "2 Ga at 2.68 Å and 2 In at 2.80 Å"}, "sites": [{"relaxed_in": "r2SCAN", "place": "the interior of In₀.₅Ga₀.₅As", "sort": "in place of As", "height_over_the_boundary_A": -14.7, "neighbours": "2 Ga at 2.67 Å and 2 In at 2.79 Å", "replaces_atom": 37, "counts_as_the_interface": false, "energy_eV": {"r2SCAN": -0.01, "HSE06": 0.0}}, {"relaxed_in": "r2SCAN", "place": "the seventh atomic layer of In₀.₅Ga₀.₅As", "sort": "in place of As", "height_over_the_boundary_A": -8.8, "neighbours": "2 Ga at 2.67 Å and 2 In at 2.79 Å", "replaces_atom": 53, "counts_as_the_interface": false, "energy_eV": {"r2SCAN": -0.01}}, {"relaxed_in": "r2SCAN", "place": "the third atomic layer of In₀.₅Ga₀.₅As", "sort": "in place of As", "height_over_the_boundary_A": -2.9, "neighbours": "2 Ga at 2.67 Å and 2 In at 2.79 Å", "replaces_atom": 69, "counts_as_the_interface": true, "energy_eV": {"r2SCAN": 0.0, "HSE06": 0.0}, "band_offset_shift_eV": {"r2SCAN": 0.0, "HSE06": 0.0}}, {"relaxed_in": "r2SCAN", "place": "the first atomic layer of In₀.₅Ga₀.₅As", "sort": "in place of As", "height_over_the_boundary_A": 0.0, "neighbours": "1 Ga at 2.67 Å, 1 Al at 2.68 Å and 2 In at 2.79 Å", "replaces_atom": 77, "counts_as_the_interface": true, "energy_eV": {"r2SCAN": 0.09, "HSE06": 0.08}, "band_offset_shift_eV": {"r2SCAN": 0.0, "HSE06": 0.0}}, {"relaxed_in": "r2SCAN", "place": "the second atomic layer of In₀.₅Al₀.₅As", "sort": "in place of As", "height_over_the_boundary_A": 2.9, "neighbours": "2 Al at 2.67 to 2.68 Å and 2 In at 2.79 Å", "replaces_atom": 85, "counts_as_the_interface": true, "energy_eV": {"r2SCAN": 0.18}, "band_offset_shift_eV": {"r2SCAN": 0.0}}, {"relaxed_in": "r2SCAN", "place": "the interior of In₀.₅Al₀.₅As", "sort": "in place of As", "height_over_the_boundary_A": 14.7, "neighbours": "2 Al at 2.67 Å and 2 In at 2.79 Å", "replaces_atom": 117, "counts_as_the_interface": false, "energy_eV": {"r2SCAN": 0.18, "HSE06": 0.16}}], "change_in_an_electrons_potential_energy": {"about": "In r²SCAN, with the dopant on that lowest site: the median over the other atoms in slices of 4 Å, against the deep atoms of In₀.₅Ga₀.₅As.", "height_over_the_boundary_A": [-26, -22, -18, -14, -10, -6, -2, 1, 6, 10, 14, 18, 22, 26, 29], "eV": [0.0, 0.0, 0.0, 0.0, 0.0, -0.01, 0.0, -0.01, 0.0, 0.0, 0.0, 0.0, 0.0, 0.0, 0.0]}, "structures": {"about": "Cartesian positions in Å, both relaxed in r²SCAN. The doped one has the lowest site at the interface, and began from PET-MAD's relaxed structure. Atoms count from 1.", "cell": [[8.3297, 0.0, 0.0], [0.0, 8.3297, 0.0], [0.0, 0.0, 58.8056]], "boundary_z": 28.64, "clean": ["In -0.001 0.000 0.704", "In 4.164 4.165 0.704", "Ga 4.164 0.000 0.711", "Ga -0.001 4.165 0.711", "As 2.163 -0.084 2.178", "As 6.328 4.081 2.178", "As 6.165 0.085 2.178", "As 2.000 4.249 2.178", "In 2.082 2.082 3.646", "In 6.247 6.247 3.646", "Ga 2.082 6.247 3.648", "Ga 6.247 2.082 3.648", "As 4.247 1.999 5.118", "As 0.082 6.164 5.118", "As 4.082 6.330 5.118", "As -0.083 2.166 5.118", "In -0.001 0.000 6.588", "In 4.164 4.165 6.588", "Ga 4.164 0.000 6.588", "Ga -0.001 4.165 6.588", "As 2.165 -0.083 8.059", "As 6.330 4.082 8.059", "As 6.164 0.083 8.059", "As 1.999 4.248 8.059", "In 2.082 2.082 9.529", "In 6.247 6.247 9.529", "Ga 2.082 6.247 9.529", "Ga 6.247 2.082 9.529", "As 4.247 1.999 11.000", "As 0.082 6.164 11.000", "As 4.081 6.330 11.000", "As -0.084 2.165 11.000", "In 0.000 0.000 12.470", "In 4.164 4.165 12.470", "Ga 4.164 0.000 12.470", "Ga -0.001 4.165 12.470", "As 2.165 -0.083 13.941", "As 6.330 4.082 13.941", "As 6.164 0.083 13.941", "As 1.999 4.248 13.941", "In 2.082 2.082 15.411", "In 6.247 6.247 15.411", "Ga 2.082 6.247 15.411", "Ga 6.247 2.082 15.411", "As 4.247 1.999 16.882", "As 0.082 6.164 16.882", "As 4.081 6.330 16.882", "As -0.084 2.165 16.882", "In -0.001 0.000 18.353", "In 4.164 4.165 18.353", "Ga 4.164 0.000 18.352", "Ga -0.001 4.165 18.352", "As 2.165 -0.083 19.823", "As 6.330 4.082 19.823", "As 6.164 0.083 19.823", "As 1.999 4.248 19.823", "In 2.082 2.083 21.294", "In 6.247 6.247 21.294", "Ga 2.082 6.247 21.293", "Ga 6.247 2.082 21.293", "As 4.248 2.000 22.764", "As 0.083 6.165 22.764", "As 4.081 6.330 22.764", "As -0.084 2.165 22.764", "In -0.001 0.000 24.235", "In 4.164 4.165 24.235", "Ga 4.164 0.000 24.233", "Ga -0.001 4.165 24.233", "As 2.166 -0.081 25.704", "As 6.331 4.083 25.704", "As 6.162 0.082 25.704", "As 1.997 4.246 25.704", "In 2.082 2.083 27.178", "In 6.247 6.247 27.178", "Ga 2.082 6.247 27.171", "Ga 6.247 2.082 27.170", "As 4.251 1.997 28.646", "As 0.086 6.162 28.646", "As 4.077 6.333 28.646", "As -0.088 2.168 28.646", "In -0.001 0.000 30.116", "In 4.164 4.165 30.116", "Al 4.164 0.000 30.113", "Al -0.001 4.165 30.113", "As 2.172 -0.088 31.584", "As 6.337 4.077 31.584", "As 6.156 0.088 31.584", "As 1.992 4.253 31.585", "In 2.082 2.082 33.056", "In 6.247 6.247 33.056", "Al 2.082 6.247 33.054", "Al 6.247 2.082 33.054", "As 4.254 1.994 34.525", "As 0.089 6.158 34.525", "As 4.074 6.337 34.525", "As -0.091 2.172 34.525", "In -0.001 0.000 35.995", "In 4.164 4.165 35.995", "Al 4.164 0.000 35.994", "Al -0.001 4.165 35.994", "As 2.171 -0.089 37.464", "As 6.336 4.076 37.464", "As 6.157 0.089 37.465", "As 1.992 4.254 37.465", "In 2.082 2.083 38.934", "In 6.247 6.247 38.934", "Al 2.082 6.248 38.934", "Al 6.247 2.083 38.934", "As 4.254 1.994 40.404", "As 0.089 6.158 40.404", "As 4.075 6.337 40.404", "As -0.090 2.172 40.404", "In -0.001 0.000 41.874", "In 4.164 4.165 41.874", "Al 4.164 0.000 41.874", "Al -0.001 4.165 41.874", "As 2.171 -0.089 43.344", "As 6.336 4.076 43.344", "As 6.157 0.090 43.344", "As 1.993 4.254 43.344", "In 2.082 2.083 44.813", "In 6.247 6.248 44.813", "Al 2.082 6.248 44.814", "Al 6.247 2.083 44.814", "As 4.253 1.993 46.283", "As 0.089 6.158 46.283", "As 4.075 6.337 46.283", "As -0.090 2.172 46.283", "In -0.001 0.000 47.753", "In 4.164 4.165 47.753", "Al 4.164 0.000 47.753", "Al -0.001 4.165 47.753", "As 2.171 -0.089 49.223", "As 6.336 4.076 49.223", "As 6.158 0.090 49.223", "As 1.993 4.255 49.223", "In 2.082 2.083 50.692", "In 6.247 6.248 50.692", "Al 2.082 6.248 50.693", "Al 6.247 2.083 50.693", "As 4.253 1.993 52.163", "As 0.088 6.158 52.163", "As 4.075 6.337 52.163", "As -0.090 2.172 52.163", "In -0.001 0.000 53.631", "In 4.164 4.165 53.631", "Al 4.164 0.000 53.634", "Al -0.001 4.165 53.634", "As 2.170 -0.090 55.103", "As 6.334 4.075 55.103", "As 6.159 0.090 55.103", "As 1.994 4.255 55.103", "In 2.082 2.083 56.571", "In 6.247 6.248 56.571", "Al 2.082 6.248 56.575", "Al 6.247 2.083 56.575", "As 4.250 1.996 58.042", "As 0.085 6.160 58.042", "As 4.079 6.334 58.042", "As -0.086 2.170 58.042"], "doped": ["In -0.010 0.020 0.684", "In 4.156 4.185 0.685", "Ga 4.155 0.020 0.692", "Ga -0.010 4.185 0.692", "As 2.155 -0.063 2.154", "As 6.320 4.102 2.155", "As 6.156 0.106 2.155", "As 1.992 4.271 2.154", "In 2.076 2.104 3.619", "In 6.240 6.269 3.619", "Ga 2.075 6.269 3.621", "Ga 6.240 2.104 3.621", "As 4.241 2.022 5.087", "As 0.076 6.188 5.087", "As 4.075 6.355 5.087", "As -0.089 2.189 5.086", "In -0.004 0.024 6.554", "In 4.159 4.188 6.552", "Ga 4.160 0.024 6.554", "Ga -0.004 4.188 6.552", "As 2.161 -0.058 8.021", "As 6.326 4.107 8.017", "As 6.160 0.109 8.020", "As 1.995 4.273 8.020", "In 2.080 2.108 9.488", "In 6.245 6.271 9.484", "Ga 2.080 6.272 9.487", "Ga 6.245 2.110 9.485", "As 4.247 2.028 10.952", "As 0.079 6.189 10.953", "As 4.081 6.355 10.952", "As -0.087 2.195 10.953", "In -0.006 0.027 12.416", "In 4.165 4.192 12.423", "Ga 4.167 0.027 12.415", "Ga -0.001 4.192 12.423", "As 2.165 -0.055 13.872", "As 6.330 4.110 13.893", "As 6.163 0.111 13.888", "As 1.999 4.277 13.888", "In 2.084 2.103 15.345", "In 6.248 6.278 15.360", "Ga 2.084 6.284 15.345", "Ga 6.248 2.109 15.358", "As 4.243 2.021 16.819", "As 0.092 6.203 16.818", "As 4.076 6.368 16.819", "As -0.075 2.187 16.817", "In 0.001 0.030 18.301", "In 4.142 4.195 18.270", "Ga 4.165 0.030 18.300", "Ga 0.018 4.195 18.268", "As 2.165 -0.055 19.776", "As 6.331 4.113 19.691", "As 6.164 0.112 19.770", "As 1.998 4.274 19.768", "In 2.081 2.110 21.248", "In 6.248 6.238 21.192", "Ga 2.082 6.273 21.244", "Ga 6.250 2.154 21.186", "As 4.278 2.071 22.679", "As 0.059 6.165 22.692", "As 4.108 6.331 22.690", "As -0.111 2.226 22.683", "In -0.130 0.035 24.095", "In 4.154 4.196 24.224", "Ga 4.284 0.043 24.085", "Ga -0.020 4.191 24.211", "Bi 2.155 -0.056 25.692", "As 6.319 4.103 25.695", "As 6.154 0.105 25.692", "As 1.980 4.264 25.699", "In 2.051 2.221 27.302", "In 6.221 6.264 27.173", "Ga 2.044 6.141 27.296", "Ga 6.225 2.109 27.174", "As 4.257 2.027 28.699", "As 0.022 6.140 28.711", "As 4.081 6.314 28.701", "As -0.145 2.200 28.709", "In -0.021 0.007 30.146", "In 4.183 4.171 30.199", "Al 4.148 0.007 30.143", "Al -0.057 4.169 30.199", "As 2.153 -0.081 31.612", "As 6.318 4.085 31.695", "As 6.138 0.096 31.623", "As 1.974 4.259 31.620", "In 2.059 2.087 33.090", "In 6.225 6.275 33.120", "Al 2.060 6.255 33.088", "Al 6.225 2.073 33.118", "As 4.224 1.992 34.570", "As 0.076 6.170 34.569", "As 4.044 6.348 34.569", "As -0.104 2.171 34.571", "In -0.014 0.005 36.043", "In 4.141 4.170 36.029", "Al 4.137 0.005 36.041", "Al -0.019 4.171 36.030", "As 2.151 -0.082 37.514", "As 6.315 4.083 37.495", "As 6.137 0.096 37.499", "As 1.972 4.262 37.500", "In 2.062 2.094 38.971", "In 6.226 6.253 38.965", "Al 2.062 6.252 38.972", "Al 6.226 2.090 38.964", "As 4.235 2.003 40.434", "As 0.066 6.165 40.434", "As 4.056 6.344 40.435", "As -0.112 2.182 40.433", "In -0.021 0.009 41.898", "In 4.146 4.173 41.902", "Al 4.146 0.009 41.899", "Al -0.021 4.174 41.901", "As 2.152 -0.079 43.364", "As 6.317 4.086 43.368", "As 6.138 0.100 43.366", "As 1.973 4.264 43.366", "In 2.063 2.093 44.831", "In 6.229 6.259 44.833", "Al 2.064 6.258 44.831", "Al 6.229 2.093 44.833", "As 4.235 2.005 46.298", "As 0.071 6.170 46.298", "As 4.057 6.349 46.298", "As -0.107 2.184 46.299", "In -0.017 0.012 47.764", "In 4.147 4.177 47.764", "Al 4.147 0.012 47.765", "Al -0.017 4.177 47.764", "As 2.155 -0.075 49.231", "As 6.319 4.089 49.230", "As 6.141 0.103 49.230", "As 1.976 4.268 49.230", "In 2.067 2.097 50.696", "In 6.232 6.261 50.696", "Al 2.067 6.261 50.697", "Al 6.232 2.097 50.696", "As 4.239 2.008 52.163", "As 0.074 6.173 52.163", "As 4.061 6.353 52.163", "As -0.104 2.188 52.162", "In -0.014 0.016 53.627", "In 4.151 4.181 53.627", "Al 4.151 0.016 53.630", "Al -0.014 4.181 53.630", "As 2.157 -0.072 55.095", "As 6.322 4.092 55.095", "As 6.146 0.108 55.095", "As 1.981 4.273 55.095", "In 2.071 2.100 56.560", "In 6.236 6.265 56.559", "Al 2.071 6.265 56.563", "Al 6.236 2.100 56.563", "As 4.239 2.015 58.026", "As 0.074 6.179 58.026", "As 4.068 6.354 58.026", "As -0.097 2.189 58.026"]}, "run_times": ["r²SCAN relaxation in our DFT code, 19 runs (160 atoms): 329 to 729 s each on 16 vCPUs (AMD EPYC).", "search of the dopant's sites with the learned potential PET-MAD (160 atoms): 141 s on 16 vCPUs (AMD EPYC).", "r²SCAN single point in our DFT code, 7 runs (160 atoms): 382 to 645 s each on 32 vCPUs (AMD EPYC).", "HSE06 single point in our DFT code, 10 runs (160 atoms): 143 to 209 s each on 32 vCPUs (AMD EPYC).", "r²SCAN single point in our DFT code, 10 runs (160 atoms): 71 to 169 s each on 16 vCPUs (AMD EPYC, Intel Xeon).", "r²SCAN relaxation in our DFT code, 4 runs (320 atoms): 137 to 501 s each on 32 vCPUs (AMD EPYC).", "r²SCAN single point in our DFT code, 4 runs (320 atoms): 244 to 1,087 s each on 60 vCPUs (AMD EPYC, Intel Xeon).", "r²SCAN band edges of a bulk crystal in our DFT code, 4 runs (8 atoms): 7 to 19 s each on 16 vCPUs (AMD EPYC).", "HSE06 band edges of a bulk crystal in our DFT code, 2 runs (8 atoms): 29 to 33 s each on 16 vCPUs (AMD EPYC)."]}